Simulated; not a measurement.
{"formula": "Pu2Tc2Ge2C", "space_group": "C2/m", "property": "relaxed structure and formation energy", "method": {"name": "r²SCAN", "program": "dft", "known_error": "On compounds of Pa to Cm in our tests, with or without rVV10, it missed over 50 measured formation enthalpies by 0.07 to 0.08 eV per atom and 147 volumes by 2.2% on average."}, "notes": ["A learned potential took the relaxation's first steps, and DFT finished it. No distortion of lower symmetry was looked for, except any that an order of spins or orbitals brings, so the crystal may be unstable against one.", "The values with spin–orbit coupling rest on a further run, with no atom moved and the spins started along c. All the others leave it out. With Pa to Cm we haven't tested the coupling's effect on the formation energy against measurement, and it can differ much between functionals and between programs.", "The hull is built from a list of measured and predicted phases of these elements, in the same method. Most of those were relaxed by a learned potential and then loosely by DFT, which in a few left the potential's cell as it was.", "In our tests the cohesive energies of 22 transition metals missed by 0.4 eV per atom on average, and a compound carries its elements' errors in proportion.", "In our tests the cohesive energies of Th to Cm missed by up to 1 eV per atom.", "The density takes Tc's mass number as 98.", "The density takes Pu's mass number as 244.", "The states at the Fermi level are averaged over about 0.1 eV.", "Our list of phases has no other structure of this formula, so none was compared.", "A partly filled 5f shell has several states in r²SCAN, and a calculation can end in one that is up to 0.1 eV per atom above the lowest, with another gap and another ranking of the magnetic orders. In our tests, r²SCAN's volumes for metals with moments on plutonium ran from 6% too small to 10% too large.", "The moments on plutonium are the spins alone, without the orbital moment, which opposes the spin and is usually as large or larger. The real moments on plutonium, and their order, may be quite different, and in many such metals they vanish. With five 5f electrons plutonium's real moment is about 1 μB at most, and with six it is zero, so a larger spin here doesn't mean a larger real moment.", "DFT can miss strong correlation in the 5f bands of plutonium, so the real states at the Fermi level may be quite different.", "r²SCAN can give a metal moments that are too large, or that the real one lacks, and can choose the wrong order."], "caution": "Some of these results are doubtful; see the notes after them.", "structure": {"cell": {"a": 11.024, "b": 4.025, "c": 7.121, "beta": 126.53}, "sites": [["Pu", "4i", 0.4319, 0, 0.7079], ["Tc", "4i", 0.2011, 0, 0.0798], ["Ge", "4i", 0.1476, 0, 0.6828], ["C", "2a", 0, 0, 0]], "relaxed_in": "r²SCAN", "before_relaxation": {"source": "a calculated one from the Alexandria database", "space_group": "C2/m", "cell": {"a": 11.113, "b": 3.94, "c": 7.12, "beta": 125.75}, "sites": [["Pu", "4i", 0.4346, 0, 0.7126], ["Tc", "4i", 0.1995, 0, 0.0766], ["Ge", "4i", 0.1453, 0, 0.6737], ["C", "2a", 0, 0, 0]]}}, "values": {"formation_energy_eV_per_atom": -0.499, "energy_above_hull_meV_per_atom": 0, "cohesive_energy_eV_per_atom": 5.41, "band_gap_eV": 0.0, "states_at_fermi_level_per_eV_per_atom": 0.79, "unenhanced_sommerfeld_coefficient_mJ_per_K2_per_mol_of_atoms": 1.85, "density_g_per_cm3": 11.0, "volume_Å3_per_atom": 18.14, "magnetic_order": "antiferromagnetic", "kind_of_order_is_decided_in_this_method": false, "net_moment_μB_per_formula_unit": 0.0, "formation_energy_with_spin_orbit_eV_per_atom": -0.498, "band_gap_with_spin_orbit_eV": 0.0, "states_at_fermi_level_with_spin_orbit_per_eV_per_atom": 1.01, "dimensions_of_bonding": 3, "is_polar": false, "nearest_neighbours_Å": {"Tc–C": 1.93, "Tc–Ge": 2.52, "Pu–C": 2.66}, "neighbours": {"Pu": "2 C at 2.66 Å (98° apart), 5 Ge (1 at 3.03, 2 at 3.11 and 2 at 3.20 Å), 5 Tc (2 at 3.24, 2 at 3.34 and 1 at 3.37 Å) and 1 Pu at 3.48 Å", "Tc": "1 C at 1.93 Å, 3 Ge at 2.52 Å, 2 Tc at 2.82 Å and 5 Pu (2 at 3.24, 2 at 3.34 and 1 at 3.37 Å)", "Ge": "3 Tc at 2.52 Å, 1 Ge at 2.70 Å and 5 Pu (1 at 3.03, 2 at 3.11 and 2 at 3.20 Å)", "C": "2 Tc at 1.93 Å (180° apart) and 4 Pu at 2.66 Å [CTc₂Pu₄ octahedron, angles 82 to 98°]"}, "lowest_mixture_of_other_formulas": [{"formula": "PuGe", "space_group": "Cmcm", "share_of_atoms": 0.571, "formation_energy_eV_per_atom": -0.718, "structure_is_by_analogy": true}, {"formula": "Tc2C", "space_group": "P6_3/mmc", "share_of_atoms": 0.429, "formation_energy_eV_per_atom": -0.086, "structure_is_by_analogy": true}], "energy_above_that_mixture_meV_per_atom": -52}, "notes_on_the_results": {"notes": ["The formation energy is relative to distorted δ-Pu (not its usual form, antiferromagnetic in r²SCAN, unlike the real metal), hcp Tc, diamond Ge and graphite.", "The relaxed crystal is itself among the listed phases, one from Alexandria.", "Technetium and plutonium have no stable isotopes, so this crystal is radioactive.", "The magnetic order is undecided, since the lowest states are too close to rank with confidence.", "In its magnetic order, a distortion strains the crystal by up to 0.9% and shifts atoms by up to 0.02 Å, which is averaged out in the structure that is given.", "Spin–orbit coupling's change in the states at the Fermi level is so large that it may come from a sharp peak in the density of states, and is then unreliable."]}, "run_times": {"relaxation_and_ground_state": ["The learned potential PET-OMat, first guess at the structure, which DFT may not use (7 atoms): 12 s on 4 vCPUs (AMD EPYC).", "r²SCAN single point, 8 runs (7 atoms, spin-polarised): from 2.1 min (300 k-points, light settings) to 6.5 min (320 k-points, light settings) on 4 vCPUs (Intel Xeon), summing to 32 min.", "r²SCAN single point, 16 runs (spin-polarised): from 47 s to 13 min (both of those: 14 atoms, 150 k-points, light settings) on 16 vCPUs, summing to 56 min.", "r²SCAN single point, 2 runs (14 atoms, 378 k-points, spin-polarised): 12 to 23 min each on 32 vCPUs (Intel Xeon).", "r²SCAN relaxation, 2 runs (spin-polarised): 4.9 min (14 atoms, 140 k-points, 10 steps) and 7.2 min (7 atoms, 360 k-points, 9 steps) on 16 vCPUs (Intel Xeon).", "r²SCAN relaxation, 2 runs (14 atoms, 168 k-points, spin-polarised): 37 min (9 steps) and 67 min (17 steps) on 32 vCPUs (Intel Xeon).", "r²SCAN relaxation, with its SCF unconverged, 2 runs (14 atoms, 168 k-points, spin-polarised): 8.5 min (1 step) and 24 min (7 steps) on 16 vCPUs (Intel Xeon).", "r²SCAN single point, with its SCF unconverged, 2 runs (14 atoms, 378 k-points, spin-polarised): 6.5 to 14 min each on 16 vCPUs (Intel Xeon).", "r²SCAN single point with band energies, with its SCF unconverged, 2 runs (14 atoms, 378 k-points, bands at 480 k-points, spin-polarised): 7.4 to 8.9 min each on 16 vCPUs (Intel Xeon).", "r²SCAN single point with band energies (14 atoms, 378 k-points, bands at 480 k-points, spin-polarised): 15 min on 32 vCPUs (Intel Xeon).", "r²SCAN single point with density of states (14 atoms, 75 k-points, 600-point k-mesh for the density of states, spin-polarised): 8.0 min on 16 vCPUs (Intel Xeon).", "r²SCAN+SOC single point with density of states (14 atoms, 75 k-points, 600-point k-mesh for the density of states): 63 min on 16 vCPUs (Intel Xeon).", "Together these used 140 vCPU-hours."]}}